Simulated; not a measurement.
{"material": "amorphous SiO₂/largely crystalline HfO₂ with an oxide layer of Mo, at 10.9×10¹⁴ cations/cm²", "family": "thinner and thicker dipole layers between amorphous silica and largely crystalline hafnia", "design": {"dopant": "Mo", "codopant": null, "share": 50, "cations": 12}, "added_cations_1e14_per_cm2": {"Mo": 10.88}, "method": "Learned potentials made this structure. NEP89 quenched the two films, and PET-MAD relaxed them, and then, with every mass set to 25 u, melted the middle of the stack at 5000 K, held it at 3200 K for 4.5 ps, cooled it to 1400 K in 9 ps and then to 100 K, and relaxed it. r²SCAN at 500 eV (PAW, Γ point, dipole correction) then relaxed it for up to 12 steps, towards 0.12 eV/Å. Atoms tagged 0 stayed where the potentials put them, and those tagged 2 moved as one body. The undoped stacks' and crystalline oxides' values were calculated beforehand in the DFT code, with the same PAW files. A threshold shift is the vacuum step of a blank, which is the same stack with a layer of HfO₂, less this stack's. The blank's layer has as many cations as this one. What HSE06 adds to the blank is taken from a blank with eight. No cell was tested for whether bonds still join the silica to the hafnia.", "check_against_measurements": "At this dose the method failed its check. With La, Al and Y, mean shifts from the blank were 0.37 V off, where predicting no shift gives 0.29, though the three came out in the measured order. From the stack with no layer, which wasn't the check's zero, they were 0.20 V off. The measured values were interpolated or scaled from other doses, and the other elements and quantities are unchecked at this one. No measured shift was compared for Mo.", "limits": "There is no silicon channel, gate metal or fixed charge, and the layer was put at the interface by hand. The potentials have no explicit long-range electrostatics. PET-MAD's energies favour large dipoles more than r²SCAN's do, so it probably exaggerates differences between layers. The slab's free faces can set its gap. The melt's height is fixed by an assumed volume for each oxide, which the added thickness mostly repeats.", "note": "This is one small glass. Its step scatters from glass to glass by 0.6 to 1.2 V, depending on the layer, so only the mean of many is a prediction. A state's shares are as the DFT code divides it among the atoms, and another division would give other shares.", "zero_of_the_shifts": "The blank only adds HfO₂ to HfO₂, which should shift nothing, yet its vacuum step lies 0.41 ± 0.05 V from that of the stack with no layer, for an unknown cause. So the zero of these shifts is unsure by about that much, and those from the blank were mostly more negative than the measured ones.", "threshold_shift_of_all_cells_V": {"mean": -0.455, "standard_error": 0.092, "cells": 126, "mean_from_the_stack_with_no_layer": -0.041}, "r2SCAN": {"vacuum_step_hafnia_less_silica_eV": -1.594, "slab_gap_eV": 2.393, "highest_filled_state_shares": {"O": 0.96, "Si": 0.0, "Hf": 0.04, "Mo": 0.0}, "lowest_empty_state_shares": {"O": 0.39, "Si": 0.0, "Hf": 0.02, "Mo": 0.59}, "threshold_shift_V": -0.297, "largest_force_left_eV_per_angstrom": 0.453, "dopants": {"Mo": {"effective_coordination_number": 4.05, "oxygen_bond_angstrom": 1.794, "share_of_its_oxygens_on_Si": 0.15, "share_of_its_oxygens_on_Hf": 0.39}}, "Si_O_Si_bridges": 44, "oxygens_on_one_Si": 8, "O_O_bonds": 0}, "structure_from_the_learned_potentials": {"cell_angstrom": [10.5, 10.5, 33.0], "elements": "O Si O O O O O O Si Si O O O Si O O O Si O O Si O O O Si Si O Si Si Si Si O O O O O O Si Si O Si O Si O O O O O Si Si O O O Si O O O Si O O Si O Si O O Si Si O O O O O Hf O O O Hf O O O O O O O O O Hf O Hf O O O O O O O Hf O O O O O Hf O Hf O O O Hf O Hf Hf Hf O O O Hf O Hf Hf O O O Hf Hf O Hf O Hf O O Hf O O O Hf O Hf Hf Hf O Hf O O O O O O O Mo Mo Mo O O Mo O O O Mo O O O O O O Mo O Mo O O O Mo O O O O O O O O O Mo O O O Mo O O O Mo Mo O", "tags": "110000110001111101010001101100011000100010010101110001001001010101101000212111222211222212122122111221111212222212121111211221222122111112122111111111111111111111111111111111111111111111111111", "positions_angstrom": [[9.662, 3.783, 12.131], [0.788, 1.09, 9.358], [7.84, 9.416, 5.784], [8.157, 5.403, 7.573], [1.144, 0.239, 6.03], [3.814, 4.537, 5.771], [6.672, 9.126, 10.637], [6.458, 1.03, 9.928], [5.002, 1.686, 6.306], [2.759, 5.348, 6.733], [5.724, 2.92, 5.56], [3.672, 1.388, 11.522], [4.292, 9.967, 9.857], [3.176, 10.463, 10.912], [3.806, 3.795, 12.412], [6.768, 4.271, 12.046], [7.448, 3.324, 9.081], [10.016, 5.134, 11.246], [1.737, 1.59, 8.152], [1.724, 9.942, 14.623], [8.158, 5.497, 5.945], [0.932, 2.723, 5.832], [3.029, 6.828, 6.152], [9.214, 5.148, 9.858], [9.858, 8.099, 11.875], [9.995, 9.21, 8.836], [9.899, 8.594, 10.326], [0.584, 3.167, 11.609], [6.322, 9.556, 6.35], [4.019, 7.942, 6.768], [8.679, 4.283, 8.623], [5.331, 5.88, 10.113], [1.09, 4.638, 11.04], [1.177, 5.092, 6.632], [6.14, 9.698, 7.967], [0.122, 8.522, 5.787], [0.646, 8.553, 12.721], [4.744, 5.787, 8.63], [5.435, 4.437, 6.014], [9.903, 0.354, 8.885], [4.697, 7.401, 13.688], [5.652, 0.36, 5.689], [0.051, 3.935, 6.41], [2.187, 0.042, 17.375], [9.838, 3.474, 7.805], [5.107, 3.337, 10.149], [8.956, 8.503, 7.823], [1.723, 0.106, 10.238], [2.075, 8.962, 13.413], [6.104, 2.442, 9.225], [4.578, 7.365, 8.204], [5.369, 8.294, 5.936], [9.338, 4.465, 5.456], [6.966, 9.149, 12.238], [8.583, 6.984, 5.545], [2.973, 9.179, 6.677], [0.295, 2.247, 10.337], [1.333, 9.26, 6.634], [5.412, 1.902, 7.851], [3.562, 1.948, 14.198], [9.041, 8.372, 6.201], [0.402, 1.923, 16.347], [1.845, 1.586, 6.533], [9.85, 6.5, 11.993], [5.596, 4.886, 7.577], [3.137, 2.36, 12.668], [5.894, 10.056, 9.544], [3.397, 1.702, 6.123], [3.119, 7.756, 13.848], [3.217, 5.222, 8.316], [0.969, 8.95, 8.191], [6.674, 5.241, 5.316], [6.337, 7.672, 27.258], [4.599, 9.353, 16.299], [10.293, 5.934, 27.631], [9.78, 4.388, 22.466], [9.662, 3.481, 20.554], [8.988, 7.488, 22.401], [2.235, 9.43, 27.678], [5.04, 9.422, 27.628], [2.554, 4.175, 25.854], [10.334, 4.186, 25.668], [1.107, 9.864, 23.469], [6.14, 5.196, 22.752], [2.236, 5.924, 27.672], [7.81, 0.676, 25.867], [6.336, 0.673, 27.254], [7.482, 9.426, 27.684], [5.743, 0.445, 23.624], [10.34, 0.677, 25.671], [6.254, 2.626, 23.318], [10.286, 2.437, 27.622], [2.559, 0.675, 25.863], [4.219, 5.956, 24.111], [5.09, 7.667, 25.669], [7.812, 7.68, 25.873], [4.532, 4.044, 23.353], [4.9, 0.82, 21.928], [3.763, 2.222, 24.041], [5.083, 4.172, 25.662], [2.23, 2.429, 27.673], [3.946, 9.838, 23.993], [2.663, 0.628, 23.068], [9.169, 9.42, 24.062], [6.291, 2.068, 20.99], [10.342, 7.691, 25.678], [9.661, 9.818, 21.474], [7.806, 4.181, 25.861], [3.674, 5.924, 26.145], [7.477, 2.426, 27.673], [8.924, 5.93, 26.157], [1.086, 4.178, 27.251], [0.806, 4.19, 23.704], [5.089, 0.668, 25.667], [6.442, 8.688, 23.222], [5.039, 5.918, 27.623], [6.121, 6.833, 23.937], [2.672, 9.872, 21.322], [0.193, 7.957, 23.527], [9.353, 0.404, 19.696], [5.035, 2.425, 27.62], [7.956, 5.911, 24.206], [0.832, 6.116, 23.983], [1.092, 7.68, 27.261], [1.086, 0.679, 27.256], [9.923, 1.712, 21.389], [3.675, 9.425, 26.15], [7.482, 5.923, 27.682], [8.919, 2.43, 26.148], [4.546, 5.623, 18.77], [10.292, 9.438, 27.642], [3.67, 2.426, 26.143], [1.093, 2.016, 23.561], [10.144, 2.138, 18.94], [6.548, 4.54, 17.288], [0.499, 10.272, 16.249], [4.306, 9.929, 19.094], [6.332, 4.174, 27.25], [9.94, 0.784, 23.289], [8.928, 9.43, 26.162], [2.56, 7.678, 25.866], [7.838, 4.044, 23.263], [8.931, 2.448, 24.075], [7.34, 6.247, 19.202], [4.09, 3.879, 16.454], [7.212, 0.143, 12.895], [8.413, 8.482, 12.501], [9.934, 10.069, 18.0], [7.518, 1.014, 19.838], [4.83, 4.086, 18.164], [7.868, 0.841, 14.492], [3.961, 10.461, 17.513], [2.293, 1.779, 21.19], [5.699, 8.519, 13.023], [5.231, 4.67, 11.563], [5.789, 3.706, 14.531], [7.379, 8.794, 20.518], [4.644, 1.622, 17.194], [2.675, 3.398, 20.78], [1.529, 2.447, 12.685], [9.801, 6.566, 18.299], [4.066, 7.416, 21.222], [2.546, 4.256, 22.611], [1.348, 7.578, 21.818], [8.862, 4.103, 18.742], [4.883, 2.547, 15.321], [0.679, 8.158, 16.362], [6.424, 8.117, 16.309], [2.989, 9.545, 12.197], [1.088, 4.241, 20.453], [1.978, 7.864, 19.035], [7.98, 5.542, 17.836], [7.254, 9.465, 15.606], [1.68, 5.668, 17.183], [8.283, 2.378, 14.011], [7.732, 3.489, 21.298], [6.226, 8.322, 17.964], [4.496, 3.474, 21.363], [8.212, 1.826, 16.67], [9.366, 4.358, 16.378], [6.087, 1.197, 15.188], [0.895, 7.054, 17.729], [5.302, 7.073, 15.165], [4.878, 6.108, 12.704], [5.785, 3.053, 19.275], [8.026, 8.991, 22.058], [9.444, 0.09, 14.87], [7.796, 6.818, 16.439], [7.572, 0.382, 22.61], [2.636, 8.211, 20.783], [9.569, 2.789, 17.149], [3.213, 3.346, 19.06]]}, "structure_after_r2SCAN": {"cell_angstrom": [10.5, 10.5, 33.0], "elements": "O Si O O O O O O Si Si O O O Si O O O Si O O Si O O O Si Si O Si Si Si Si O O O O O O Si Si O Si O Si O O O O O Si Si O O O Si O O O Si O O Si O Si O O Si Si O O O O O Hf O O O Hf O O O O O O O O O Hf O Hf O O O O O O O Hf O O O O O Hf O Hf O O O Hf O Hf Hf Hf O O O Hf O Hf Hf O O O Hf Hf O Hf O Hf O O Hf O O O Hf O Hf Hf Hf O Hf O O O O O O O Mo Mo Mo O O Mo O O O Mo O O O O O O Mo O Mo O O O Mo O O O O O O O O O Mo O O O Mo O O O Mo Mo O", "tags": "110000110001111101010001101100011000100010010101110001001001010101101000212111222211222212122122111221111212222212121111211221222122111112122111111111111111111111111111111111111111111111111111", "positions_angstrom": [[9.736, 3.771, 12.164], [0.804, 1.066, 9.364], [7.84, 9.416, 5.784], [8.157, 5.403, 7.573], [1.144, 0.239, 6.03], [3.814, 4.537, 5.771], [6.688, 9.117, 10.652], [6.489, 1.018, 9.925], [5.002, 1.686, 6.306], [2.759, 5.348, 6.733], [5.724, 2.92, 5.56], [3.697, 1.326, 11.534], [4.318, 9.952, 9.836], [3.198, 10.421, 10.893], [3.841, 3.759, 12.339], [6.851, 4.133, 11.904], [7.448, 3.324, 9.081], [10.1, 5.077, 11.221], [1.737, 1.59, 8.152], [1.908, 9.768, 14.638], [8.158, 5.497, 5.945], [0.932, 2.723, 5.832], [3.029, 6.828, 6.152], [9.238, 5.114, 9.87], [9.903, 8.05, 11.852], [9.995, 9.21, 8.836], [9.916, 8.591, 10.323], [0.638, 3.109, 11.643], [6.322, 9.556, 6.35], [4.019, 7.942, 6.768], [8.679, 4.283, 8.623], [5.344, 5.854, 10.105], [1.15, 4.541, 10.992], [1.177, 5.092, 6.632], [6.14, 9.698, 7.967], [0.122, 8.522, 5.787], [0.659, 8.568, 12.719], [4.744, 5.787, 8.63], [5.435, 4.437, 6.014], [9.903, 0.354, 8.885], [4.732, 7.278, 13.646], [5.652, 0.36, 5.689], [0.051, 3.935, 6.41], [2.309, -0.412, 17.6], [9.838, 3.474, 7.805], [5.079, 3.297, 10.097], [8.956, 8.503, 7.823], [1.753, 0.069, 10.213], [2.145, 8.844, 13.353], [6.12, 2.421, 9.212], [4.578, 7.365, 8.204], [5.369, 8.294, 5.936], [9.338, 4.465, 5.456], [7.0, 9.044, 12.246], [8.583, 6.984, 5.545], [2.973, 9.179, 6.677], [0.308, 2.165, 10.402], [1.333, 9.26, 6.634], [5.412, 1.902, 7.851], [3.737, 1.93, 14.17], [9.041, 8.372, 6.201], [0.539, 1.461, 16.466], [1.845, 1.586, 6.533], [10.037, 6.46, 11.949], [5.596, 4.886, 7.577], [3.205, 2.33, 12.672], [5.918, 10.044, 9.548], [3.397, 1.702, 6.123], [3.143, 7.584, 13.72], [3.217, 5.222, 8.316], [0.969, 8.95, 8.191], [6.674, 5.241, 5.316], [6.176, 6.619, 27.159], [4.768, 9.152, 16.526], [10.132, 4.881, 27.532], [9.619, 3.349, 22.441], [9.497, 2.553, 20.526], [8.76, 6.48, 22.34], [2.074, 8.377, 27.58], [4.879, 8.368, 27.529], [2.393, 3.122, 25.756], [10.173, 3.133, 25.569], [0.949, 8.831, 23.242], [6.011, 4.157, 22.631], [2.075, 4.871, 27.574], [7.648, -0.377, 25.768], [6.174, -0.38, 27.156], [7.32, 8.373, 27.586], [5.607, -0.602, 23.57], [10.179, -0.376, 25.572], [6.105, 1.588, 23.369], [10.124, 1.384, 27.523], [2.398, -0.378, 25.764], [4.099, 4.896, 24.024], [4.929, 6.614, 25.571], [7.651, 6.627, 25.775], [4.436, 2.98, 23.277], [4.698, -0.22, 21.915], [3.6, 1.173, 23.953], [4.922, 3.119, 25.563], [2.068, 1.376, 27.574], [3.759, 8.811, 23.898], [2.573, -0.402, 22.892], [9.006, 8.438, 23.934], [6.124, 0.845, 20.757], [10.181, 6.638, 25.58], [9.388, 8.746, 21.222], [7.645, 3.128, 25.763], [3.513, 4.871, 26.046], [7.316, 1.373, 27.574], [8.763, 4.877, 26.059], [0.925, 3.125, 27.152], [0.688, 3.173, 23.628], [4.928, -0.385, 25.568], [6.316, 7.749, 23.315], [4.878, 4.864, 27.524], [5.979, 5.811, 23.828], [2.615, 8.763, 21.139], [-0.009, 6.941, 23.398], [9.328, -0.512, 19.577], [4.874, 1.372, 27.522], [7.792, 4.853, 24.122], [0.706, 5.105, 23.829], [0.931, 6.627, 27.162], [0.925, -0.374, 27.157], [9.841, 0.687, 21.28], [3.514, 8.372, 26.051], [7.32, 4.87, 27.584], [8.758, 1.377, 26.049], [4.932, 4.905, 19.114], [10.13, 8.385, 27.543], [3.509, 1.373, 26.045], [0.984, 0.983, 23.42], [9.988, 1.327, 18.908], [6.7, 3.861, 17.288], [0.709, 9.806, 16.285], [4.74, 10.291, 19.251], [6.171, 3.121, 27.151], [9.831, -0.218, 23.172], [8.767, 8.377, 26.063], [2.399, 6.624, 25.768], [7.65, 2.962, 23.172], [8.798, 1.374, 23.981], [7.604, 5.653, 19.06], [4.325, 3.769, 16.505], [7.306, -0.038, 13.02], [8.419, 8.299, 12.456], [10.108, 9.265, 17.904], [7.467, -0.051, 19.605], [4.911, 3.451, 18.3], [8.068, 0.562, 14.616], [4.085, 10.317, 17.631], [2.221, 0.791, 20.943], [5.725, 8.418, 13.023], [5.304, 4.592, 11.51], [5.861, 3.758, 14.355], [6.838, 7.64, 20.66], [4.504, 1.424, 17.004], [2.589, 2.455, 20.713], [1.596, 2.42, 12.732], [9.93, 6.028, 17.854], [3.739, 6.207, 21.298], [2.455, 3.214, 22.536], [0.973, 6.585, 21.58], [9.073, 3.527, 18.736], [5.078, 2.58, 15.245], [1.025, 7.713, 16.139], [6.475, 7.762, 16.354], [3.031, 9.453, 12.142], [0.973, 3.244, 20.472], [2.134, 6.851, 18.864], [8.094, 4.96, 17.625], [7.304, 9.15, 15.724], [1.703, 5.049, 16.643], [8.678, 2.017, 14.1], [7.582, 2.314, 21.225], [6.267, 7.799, 18.025], [4.407, 2.378, 21.292], [8.31, 1.218, 16.687], [9.358, 3.789, 16.368], [6.29, 1.252, 15.2], [1.064, 6.43, 17.359], [5.249, 6.95, 15.159], [5.022, 5.996, 12.702], [5.873, 2.271, 19.194], [7.812, 7.999, 21.957], [9.555, -0.365, 14.968], [7.708, 6.316, 16.358], [7.343, -0.58, 22.381], [2.423, 7.089, 20.706], [9.628, 2.234, 17.21], [3.217, 2.802, 19.004]]}, "run_times": ["melt and quench of 2 cells with the learned potential PET-MAD, 64 runs (192 atoms): 2,609 to 7,186 s each on 4 vCPUs (AMD EPYC, Intel Xeon).", "r²SCAN relaxation, 127 runs (192 atoms): 134 to 1,825 s each on 16 vCPUs (AMD EPYC, Intel Xeon).", "HSE06 single point, 4 runs (192 atoms): 673 to 874 s each on 16 vCPUs (AMD EPYC)."]}